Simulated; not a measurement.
{"formula": "Li2PaPuCl8", "space_group": "P-1", "property": "relaxed structure and formation energy", "method": {"name": "r²SCAN+rVV10", "program": "dft", "known_error": "On compounds of Pa to Cm in our tests, with or without rVV10, it missed over 50 measured formation enthalpies by 0.07 to 0.08 eV per atom and 147 volumes by 2.2% on average."}, "notes": ["A learned potential took the relaxation's first steps, and DFT finished it. No distortion of lower symmetry was looked for, except any that an order of spins or orbitals brings, so the crystal may be unstable against one.", "The values with spin–orbit coupling rest on a further run, with no atom moved and the spins started along c. All the others leave it out. With Pa to Cm we haven't tested the coupling's effect on the formation energy against measurement, and it can differ much between functionals and between programs.", "The hull is built from a list of measured and predicted phases of these elements, in the same method. Most of those were relaxed by a learned potential and then loosely by DFT, which in a few left the potential's cell as it was.", "In our tests the cohesive energies of Th to Cm missed by up to 1 eV per atom.", "The density takes Pu's mass number as 244.", "A label such as Cl1 counts that element's sites, in the structure's order.", "Our list of phases has no other structure of this formula, so none was compared.", "Few compounds of Pa have been made, so a missing competing phase is likelier than usual.", "A partly filled 5f shell has several states in r²SCAN, and a calculation can end in one that is up to 0.1 eV per atom above the lowest, with another gap and another ranking of the magnetic orders.", "The moments on protactinium and plutonium are the spins alone, without the orbital moment, which opposes the spin and is usually as large or larger. The real moments on protactinium and plutonium, and their order, may be quite different, or they may vanish. With five 5f electrons plutonium's real moment is about 1 μB at most, and with six it is zero, so a larger spin here doesn't mean a larger real moment.", "Protactinium and plutonium have no stable isotopes, so this crystal is radioactive.", "r²SCAN+rVV10 can give a metal moments that are too large, or that the real one lacks, and can choose the wrong order."], "caution": "Some of these results are doubtful; see the notes after them.", "values": {"formation_energy_eV_per_atom": -2.205, "energy_above_hull_meV_per_atom": 78, "cohesive_energy_eV_per_atom": 4.23, "band_gap_eV": 0.0, "states_at_fermi_level_per_eV_per_atom": 0.29, "unenhanced_sommerfeld_coefficient_mJ_per_K2_per_mol_of_atoms": 0.67, "density_g_per_cm3": 3.92, "volume_Å3_per_atom": 27.29, "magnetic_order": "ferromagnetic", "kind_of_order_is_decided_in_this_method": false, "net_moment_μB_per_formula_unit": 7.0, "formation_energy_with_spin_orbit_eV_per_atom": -2.179, "band_gap_with_spin_orbit_eV": 0.0, "states_at_fermi_level_with_spin_orbit_per_eV_per_atom": 0.4, "dimensions_of_bonding": 3, "is_polar": false, "nearest_neighbours_Å": {"Li–Cl": 2.32, "Pa–Cl": 2.65, "Pu–Cl": 2.77}, "neighbours": {"Li": "4 Cl at 2.32 to 2.43 Å [LiCl₄ tetrahedron, angles 97 to 126°]", "Pa": "6 Cl (2 at 2.65, 2 at 2.70 and 2 at 2.77 Å) [PaCl₆ octahedron, angles 84 to 96°]", "Pu": "6 Cl (2 at 2.77, 2 at 2.80 and 2 at 2.85 Å) [PuCl₆ octahedron, angles 81 to 99°]", "Cl1": "1 Pa at 2.70 Å and 1 Pu at 2.80 Å", "Cl2": "1 Li at 2.43 Å, 1 Pa at 2.77 Å and 1 Pu at 2.85 Å", "Cl3": "1 Li at 2.32 Å and 1 Pa at 2.65 Å", "Cl4": "2 Li at 2.34 and 2.36 Å (83° apart) and 1 Pu at 2.77 Å"}, "shortest_distances_of_other_pairs_Å": {"Li–Li": 3.13}, "lowest_mixture_of_other_formulas": [{"formula": "LiCl", "space_group": "Fm-3m", "share_of_atoms": 0.333, "formation_energy_eV_per_atom": -2.126, "structure_is_from": "the Materials Project"}, {"formula": "Pu2Cl5", "space_group": "C2/c", "share_of_atoms": 0.292, "formation_energy_eV_per_atom": -2.505, "structure_is_from": "OQMD"}, {"formula": "PaCl4", "space_group": "I4_1/a", "share_of_atoms": 0.208, "formation_energy_eV_per_atom": -2.297, "structure_is_by_analogy": true}, {"formula": "PaCl3", "space_group": "P6_3/m", "share_of_atoms": 0.167, "formation_energy_eV_per_atom": -2.192, "structure_is_by_analogy": true}], "energy_above_that_mixture_meV_per_atom": 78}, "structure": {"cell": {"a": 6.37, "b": 6.536, "c": 8.389, "alpha": 107.14, "beta": 90.12, "gamma": 100.62}, "sites": [["Li", "2i", 0.4547, 0.6366, 0.6791], ["Pa", "1a", 0, 0, 0], ["Pu", "1b", 0, 0, 0.5], ["Cl", "2i", 0.1124, 0.7597, 0.1872], ["Cl", "2i", 0.1069, 0.7411, 0.6971], ["Cl", "2i", 0.3873, 0.2506, 0.0521], ["Cl", "2i", 0.4046, 0.2589, 0.5512]], "relaxed_in": "r²SCAN+rVV10", "before_relaxation": {"source": "a calculated one from the Alexandria database", "space_group": "P-1", "cell": {"a": 6.651, "b": 6.695, "c": 8.386, "alpha": 102.97, "beta": 91.61, "gamma": 98.95}, "sites": [["Li", "2i", 0.4634, 0.628, 0.6803], ["Pa", "1a", 0, 0, 0], ["Pu", "1b", 0, 0, 0.5], ["Cl", "2i", 0.1214, 0.7766, 0.2042], ["Cl", "2i", 0.1384, 0.7727, 0.719], ["Cl", "2i", 0.3552, 0.2544, 0.0595], ["Cl", "2i", 0.372, 0.2699, 0.5441]]}}, "notes_on_the_results": {"notes": ["The states at the Fermi level are averaged over about 0.1 eV. Its bands overlap so little that this average may be what gives it most of them, so they and the Sommerfeld coefficient are only rough.", "Through its 4 Cl, Li shares an edge with 1 Li, and corners with 2 Pa and 3 Pu. Through its 6 Cl, Pa shares edges with 2 Pu, and corners with 4 Li. Through its 6 Cl, Pu shares edges with 2 Pa, and corners with 6 Li.", "The formation energy is relative to bcc Li, tetragonal Pa, distorted δ-Pu (not its usual form, antiferromagnetic in r²SCAN+rVV10, unlike the real metal) and Cl₂ molecules.", "The PaCl₄ in the mixture lies 2 meV per atom below a measured form, which is in space group I4_1/amd (COD 4031206).", "The magnetic order is undecided, since the lowest states are too close to rank with confidence.", "Any gap is under 0.05 eV, as the valence and conduction bands touch or nearly do. r²SCAN puts the filled 5f levels of protactinium and plutonium too high and the empty ones too low, which can close a gap, and then makes its magnetic order unreliable. Such salts are usually insulators, so the real crystal may well have a gap.", "With spin–orbit coupling it has no gap, as the valence and conduction bands, of both spins together, overlap by at least 0.02 eV. Without it there is none, as they touch."]}, "run_times": {"relaxation_and_ground_state": ["The learned potential PET-OMat, first guess at the structure, which DFT may not use (12 atoms): 9 s on 4 vCPUs (Intel Xeon).", "r²SCAN+rVV10 single point, 18 runs (spin-polarised): from 75 s (12 atoms, 100 k-points, light settings) to 35 min (12 atoms, 336 k-points) on 16 vCPUs, summing to 3.3 h.", "r²SCAN+rVV10 single point, 7 runs (spin-polarised): from 21 min (24 atoms, 72 k-points) to 97 min (48 atoms, 84 k-points) on 32 vCPUs (Intel Xeon), summing to 5.8 h.", "r²SCAN+rVV10 relaxation, 2 runs (12 atoms, spin-polarised): 6.1 min (140 k-points, 2 steps) and 7.0 min (64 k-points, 10 steps) on 16 vCPUs (Intel Xeon).", "r²SCAN+rVV10 relaxation, 5 runs (spin-polarised): from 58 min (24 atoms, 32 k-points, 14 steps) to 4.2 h (24 atoms, 168 k-points, 13 steps) on 32 vCPUs (Intel Xeon), summing to 17 h.", "r²SCAN+rVV10 single point, with its SCF unconverged, 5 runs (spin-polarised): from 15 min (24 atoms, 48 k-points, light settings) to 96 min (48 atoms, 84 k-points) on 16 vCPUs (Intel Xeon), summing to 2.9 h.", "r²SCAN+rVV10 relaxation, with its SCF unconverged, 4 runs (spin-polarised): from 8.3 min (24 atoms, 32 k-points) to 45 min (48 atoms, 36 k-points) on 16 vCPUs (Intel Xeon), summing to 2.0 h.", "r²SCAN+rVV10 single point with band energies, 3 runs (12 atoms, 336 k-points, spin-polarised): from 15 min (bands at 37 k-points) to 27 min (bands at 394 k-points) on 16 vCPUs, summing to 66 min.", "r²SCAN+rVV10 single point with density of states (12 atoms, 75 k-points, 600-point k-mesh for the density of states, spin-polarised): 11 min on 16 vCPUs (Intel Xeon).", "r²SCAN+rVV10+SOC single point with density of states (12 atoms, 75 k-points, 600-point k-mesh for the density of states): 21 min on 16 vCPUs (Intel Xeon).", "r²SCAN+rVV10+SOC single point with band energies (12 atoms, 75 k-points, bands at 19 k-points): 10 min on 16 vCPUs (Intel Xeon).", "Together these used 897 vCPU-hours."]}}